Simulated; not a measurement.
{"material": "amorphous Mg₀.₇Y₀.₃O₀.₈₄N₀.₂₁ on 4H-SiC", "family": "amorphous insulators on GaN and silicon carbide", "design": {"channel": "4H-SiC", "host": "Mg", "guest": "Y", "share": 0.3, "nitrogen": 0.2}, "what": "one periodic stack of amorphous Mg₀.₇Y₀.₃O₀.₈₄N₀.₂₁ and 4H-SiC(0001), with two interfaces", "formula": "Mg40Y17C120H24N15O55Si120", "method": "Quenched from the melt with the learned potential PET-MAD, and partly relaxed in r²SCAN with the channel's inner planes held. The barriers use this stack's line-up, HSE06 edges for the channel, and dielectric-dependent PBE0 edges for the vibrating glass. The channel is two mirrored halves, whose backs are capped with hydrogen and face each other across a gap.", "check_against_measurements": {"summary": "Barriers for holes were compared with 18 photoemission values from three groups, mostly of simple oxides on GaN. A change of insulator within one group's values was 0.63 eV off, against 1.03 eV for predicting no change, but among the metal oxides alone it was hardly better than predicting no change. Barriers for electrons failed the same check (1.6 eV off, no better than no change), and oxynitrides, the interface's own dipole and the other properties are unchecked.", "properties": {"barrier for holes": {"bar": "missed, with an error in a change of 0.63 eV, where 0.5 was allowed and predicting no change gives 1.03", "least_change_taken_as_resolved": "0.65 eV"}}, "failed": {"barrier for electrons": "an error in a change of 1.63 eV, against a bar of 0.50 and 1.60 for predicting no change"}}, "known_limit": "Against 12 measured cases on GaN and SiC, ten of this method's conduction edges were within about 0.8 eV, as often high as low. MgO's was about 3 eV too low, and that of an oxide of Al and Ti 1.5 eV too high. So a change in the barrier for electrons between insulators was no better than predicting none.", "caveats": ["By our own rule, a cell is partly crystallised if its cations' strongest Bragg peak is over half a perfect crystal's. Glassy ones have 0.15 to 0.4 of it, and some lie between.", "The hybrid's gaps of these glasses can miss those of real films by about 2 eV either way. Silica's is 9.9 eV against a measured 8.9 (Afanas'ev and Stesmans, 2000), and MgO's barriers on GaN are 2.3 eV for holes and 0.1 for electrons, against a measured 1.2 and 2.8 (Supardan and colleagues, 2019)."], "why_null": "On GaN, this method put the conduction edge about 3 eV too low for MgO, and 1.5 eV too high for an oxide of Al and Ti, so it gives no barrier for electrons for insulators like those.", "quench_ps": 13.8, "partly_crystallised": false, "strongest_bragg_peak_of_the_cations": 0.471, "barriers_ev": {"electrons": null, "holes": 1.753}, "r2scan_gap_at_one_k_point_ev": 1.498, "largest_force_left_ev_angstrom": 0.084, "structure_from_learned_potential": {"lattice_angstrom": [[9.228, 5.328, 0.0], [-9.228, 5.328, 0.0], [0.0, 0.0, 46.556]], "sites_fractional": [["Si", 0.0039, 0.5003, 0.5909], ["Si", 0.1669, 0.8329, 0.5892], ["Si", 0.0025, 0.9994, 0.5884], ["Si", 0.1694, 0.3331, 0.587], ["Si", 0.3356, 0.6682, 0.5886], ["Si", 0.3345, 0.1651, 0.5889], ["Si", 0.5004, 0.4998, 0.5887], ["Si", 0.6678, 0.8322, 0.5884], ["Si", 0.4995, 0.9983, 0.5884], ["Si", 0.6658, 0.3331, 0.5882], ["Si", 0.8334, 0.6643, 0.5909], ["Si", 0.8327, 0.1684, 0.5877], ["C", 0.1681, 0.6671, 0.5757], ["C", 0.3336, 0.999, 0.5753], ["C", 0.1688, 0.1656, 0.5749], ["C", 0.3353, 0.5009, 0.5748], ["C", 0.502, 0.8337, 0.5751], ["C", 0.4991, 0.3331, 0.5752], ["C", 0.6673, 0.6656, 0.5755], ["C", 0.8342, 0.0008, 0.5755], ["C", 0.6656, 0.1657, 0.575], ["C", 0.8357, 0.4993, 0.5759], ["C", 0.9999, 0.8317, 0.5757], ["C", 0.0011, 0.333, 0.5751], ["Si", 0.1664, 0.6666, 0.535], ["Si", 0.3331, 0.9996, 0.5347], ["Si", 0.1671, 0.1662, 0.5344], ["Si", 0.3339, 0.5004, 0.5344], ["Si", 0.5001, 0.8333, 0.5345], ["Si", 0.4998, 0.3335, 0.5346], ["Si", 0.6669, 0.6662, 0.5349], ["Si", 0.8334, 0.0001, 0.5346], ["Si", 0.6665, 0.1666, 0.5344], ["Si", 0.8342, 0.5004, 0.5353], ["Si", 0.9998, 0.8325, 0.535], ["Si", 0.9999, 0.3336, 0.5346], ["C", 0.1667, 0.5, 0.5211], ["C", 0.3333, 0.8333, 0.5211], ["C", 0.1667, 1.0, 0.5211], ["C", 0.3333, 0.3333, 0.5211], ["C", 0.5, 0.6667, 0.5211], ["C", 0.5, 0.1667, 0.5211], ["C", 0.6667, 0.5, 0.5211], ["C", 0.8333, 0.8333, 0.5211], ["C", 0.6667, 1.0, 0.5211], ["C", 0.8333, 0.3333, 0.5211], ["C", 0.0, 0.6667, 0.5211], ["C", 0.0, 0.1667, 0.5211], ["Si", 0.1667, 0.5, 0.4805], ["Si", 0.3333, 0.8333, 0.4805], ["Si", 0.1667, 1.0, 0.4805], ["Si", 0.3333, 0.3333, 0.4805], ["Si", 0.5, 0.6667, 0.4805], ["Si", 0.5, 0.1667, 0.4805], ["Si", 0.6667, 0.5, 0.4805], ["Si", 0.8333, 0.8333, 0.4805], ["Si", 0.6667, 1.0, 0.4805], ["Si", 0.8333, 0.3333, 0.4805], ["Si", 0.0, 0.6667, 0.4805], ["Si", 0.0, 0.1667, 0.4805], ["C", 0.1667, 0.6667, 0.4669], ["C", 0.3333, 0.0, 0.4669], ["C", 0.1667, 0.1667, 0.4669], ["C", 0.3333, 0.5, 0.4669], ["C", 0.5, 0.8333, 0.4669], ["C", 0.5, 0.3333, 0.4669], ["C", 0.6667, 0.6667, 0.4669], ["C", 0.8333, 0.0, 0.4669], ["C", 0.6667, 0.1667, 0.4669], ["C", 0.8333, 0.5, 0.4669], ["C", 0.0, 0.8333, 0.4669], ["C", 0.0, 0.3333, 0.4669], ["Si", 0.1667, 0.6667, 0.4264], ["Si", 0.3333, 0.0, 0.4264], ["Si", 0.1667, 0.1667, 0.4264], ["Si", 0.3333, 0.5, 0.4264], ["Si", 0.5, 0.8333, 0.4264], ["Si", 0.5, 0.3333, 0.4264], ["Si", 0.6667, 0.6667, 0.4264], ["Si", 0.8333, 0.0, 0.4264], ["Si", 0.6667, 0.1667, 0.4264], ["Si", 0.8333, 0.5, 0.4264], ["Si", 0.0, 0.8333, 0.4264], ["Si", 0.0, 0.3333, 0.4264], ["C", 1.0, 0.5, 0.413], ["C", 0.1667, 0.8333, 0.413], ["C", 0.0, 0.0, 0.413], ["C", 0.1667, 0.3333, 0.413], ["C", 0.3333, 0.6667, 0.413], ["C", 0.3333, 0.1667, 0.413], ["C", 0.5, 0.5, 0.413], ["C", 0.6667, 0.8333, 0.413], ["C", 0.5, 1.0, 0.413], ["C", 0.6667, 0.3333, 0.413], ["C", 0.8333, 0.6667, 0.413], ["C", 0.8333, 0.1667, 0.413], ["Si", 1.0, 0.5, 0.3723], ["Si", 0.1667, 0.8333, 0.3723], ["Si", 0.0, 0.0, 0.3723], ["Si", 0.1667, 0.3333, 0.3723], ["Si", 0.3333, 0.6667, 0.3723], ["Si", 0.3333, 0.1667, 0.3723], ["Si", 0.5, 0.5, 0.3723], ["Si", 0.6667, 0.8333, 0.3723], ["Si", 0.5, 1.0, 0.3723], ["Si", 0.6667, 0.3333, 0.3723], ["Si", 0.8333, 0.6667, 0.3723], ["Si", 0.8333, 0.1667, 0.3723], ["C", 0.1667, 0.6667, 0.3588], ["C", 0.3333, 0.0, 0.3588], ["C", 0.1667, 0.1667, 0.3588], ["C", 0.3333, 0.5, 0.3588], ["C", 0.5, 0.8333, 0.3588], ["C", 0.5, 0.3333, 0.3588], ["C", 0.6667, 0.6667, 0.3588], ["C", 0.8333, 0.0, 0.3588], ["C", 0.6667, 0.1667, 0.3588], ["C", 0.8333, 0.5, 0.3588], ["C", 0.0, 0.8333, 0.3588], ["C", 0.0, 0.3333, 0.3588], ["H", 0.1667, 0.6667, 0.3358], ["H", 0.3333, 0.0, 0.3358], ["H", 0.1667, 0.1667, 0.3358], ["H", 0.3333, 0.5, 0.3358], ["H", 0.5, 0.8333, 0.3358], ["H", 0.5, 0.3333, 0.3358], ["H", 0.6667, 0.6667, 0.3358], ["H", 0.8333, 0.0, 0.3358], ["H", 0.6667, 0.1667, 0.3358], ["H", 0.8333, 0.5, 0.3358], ["H", 0.0, 0.8333, 0.3358], ["H", 0.0, 0.3333, 0.3358], ["Si", 0.9998, 0.5105, 0.9991], ["Si", 0.1724, 0.842, 0.999], ["Si", 0.0017, 0.0027, 0.9993], ["Si", 0.1665, 0.341, 0.9972], ["Si", 0.3316, 0.6702, 0.0003], ["Si", 0.3332, 0.1733, 0.0009], ["Si", 0.4978, 0.5071, 0.9989], ["Si", 0.6661, 0.8376, 0.0006], ["Si", 0.5035, 0.0082, 0.9983], ["Si", 0.669, 0.341, 0.0003], ["Si", 0.8308, 0.6706, 0.0003], ["Si", 0.834, 0.1733, 0.9997], ["C", 0.1673, 0.6739, 0.0132], ["C", 0.3361, 0.0066, 0.0132], ["C", 0.1649, 0.1715, 0.0127], ["C", 0.3311, 0.5035, 0.0134], ["C", 0.5001, 0.8387, 0.0133], ["C", 0.5004, 0.3397, 0.0133], ["C", 0.6657, 0.6715, 0.0138], ["C", 0.8353, 0.0049, 0.0127], ["C", 0.6684, 0.1725, 0.0135], ["C", 0.8334, 0.5064, 0.0139], ["C", 0.0021, 0.837, 0.0128], ["C", 0.0002, 0.3404, 0.0124], ["Si", 0.1666, 0.6679, 0.0538], ["Si", 0.3339, 0.0008, 0.0538], ["Si", 0.1661, 0.1678, 0.0536], ["Si", 0.3327, 0.5002, 0.0537], ["Si", 0.4999, 0.8342, 0.0538], ["Si", 0.5001, 0.3345, 0.0539], ["Si", 0.6661, 0.6671, 0.0541], ["Si", 0.8339, 0.001, 0.0538], ["Si", 0.6669, 0.1675, 0.0539], ["Si", 0.8334, 0.5009, 0.0541], ["Si", 0.0007, 0.834, 0.0537], ["Si", 0.0004, 0.3349, 0.0533], ["C", 0.1667, 0.5, 0.0675], ["C", 0.3333, 0.8333, 0.0675], ["C", 0.1667, 1.0, 0.0675], ["C", 0.3333, 0.3333, 0.0675], ["C", 0.5, 0.6667, 0.0675], ["C", 0.5, 0.1667, 0.0675], ["C", 0.6667, 0.5, 0.0675], ["C", 0.8333, 0.8333, 0.0675], ["C", 0.6667, 1.0, 0.0675], ["C", 0.8333, 0.3333, 0.0675], ["C", 0.0, 0.6667, 0.0675], ["C", 0.0, 0.1667, 0.0675], ["Si", 0.1667, 0.5, 0.1082], ["Si", 0.3333, 0.8333, 0.1082], ["Si", 0.1667, 1.0, 0.1082], ["Si", 0.3333, 0.3333, 0.1082], ["Si", 0.5, 0.6667, 0.1082], ["Si", 0.5, 0.1667, 0.1082], ["Si", 0.6667, 0.5, 0.1082], ["Si", 0.8333, 0.8333, 0.1082], ["Si", 0.6667, 1.0, 0.1082], ["Si", 0.8333, 0.3333, 0.1082], ["Si", 0.0, 0.6667, 0.1082], ["Si", 0.0, 0.1667, 0.1082], ["C", 0.1667, 0.6667, 0.1217], ["C", 0.3333, 0.0, 0.1217], ["C", 0.1667, 0.1667, 0.1217], ["C", 0.3333, 0.5, 0.1217], ["C", 0.5, 0.8333, 0.1217], ["C", 0.5, 0.3333, 0.1217], ["C", 0.6667, 0.6667, 0.1217], ["C", 0.8333, 0.0, 0.1217], ["C", 0.6667, 0.1667, 0.1217], ["C", 0.8333, 0.5, 0.1217], ["C", 0.0, 0.8333, 0.1217], ["C", 0.0, 0.3333, 0.1217], ["Si", 0.1667, 0.6667, 0.1623], ["Si", 0.3333, 0.0, 0.1623], ["Si", 0.1667, 0.1667, 0.1623], ["Si", 0.3333, 0.5, 0.1623], ["Si", 0.5, 0.8333, 0.1623], ["Si", 0.5, 0.3333, 0.1623], ["Si", 0.6667, 0.6667, 0.1623], ["Si", 0.8333, 0.0, 0.1623], ["Si", 0.6667, 0.1667, 0.1623], ["Si", 0.8333, 0.5, 0.1623], ["Si", 0.0, 0.8333, 0.1623], ["Si", 0.0, 0.3333, 0.1623], ["C", 1.0, 0.5, 0.1757], ["C", 0.1667, 0.8333, 0.1757], ["C", 0.0, 0.0, 0.1757], ["C", 0.1667, 0.3333, 0.1757], ["C", 0.3333, 0.6667, 0.1757], ["C", 0.3333, 0.1667, 0.1757], ["C", 0.5, 0.5, 0.1757], ["C", 0.6667, 0.8333, 0.1757], ["C", 0.5, 1.0, 0.1757], ["C", 0.6667, 0.3333, 0.1757], ["C", 0.8333, 0.6667, 0.1757], ["C", 0.8333, 0.1667, 0.1757], ["Si", 1.0, 0.5, 0.2163], ["Si", 0.1667, 0.8333, 0.2163], ["Si", 0.0, 0.0, 0.2163], ["Si", 0.1667, 0.3333, 0.2163], ["Si", 0.3333, 0.6667, 0.2163], ["Si", 0.3333, 0.1667, 0.2163], ["Si", 0.5, 0.5, 0.2163], ["Si", 0.6667, 0.8333, 0.2163], ["Si", 0.5, 1.0, 0.2163], ["Si", 0.6667, 0.3333, 0.2163], ["Si", 0.8333, 0.6667, 0.2163], ["Si", 0.8333, 0.1667, 0.2163], ["C", 0.1667, 0.6667, 0.2299], ["C", 0.3333, 0.0, 0.2299], ["C", 0.1667, 0.1667, 0.2299], ["C", 0.3333, 0.5, 0.2299], ["C", 0.5, 0.8333, 0.2299], ["C", 0.5, 0.3333, 0.2299], ["C", 0.6667, 0.6667, 0.2299], ["C", 0.8333, 0.0, 0.2299], ["C", 0.6667, 0.1667, 0.2299], ["C", 0.8333, 0.5, 0.2299], ["C", 0.0, 0.8333, 0.2299], ["C", 0.0, 0.3333, 0.2299], ["H", 0.1667, 0.6667, 0.2529], ["H", 0.3333, 0.0, 0.2529], ["H", 0.1667, 0.1667, 0.2529], ["H", 0.3333, 0.5, 0.2529], ["H", 0.5, 0.8333, 0.2529], ["H", 0.5, 0.3333, 0.2529], ["H", 0.6667, 0.6667, 0.2529], ["H", 0.8333, 0.0, 0.2529], ["H", 0.6667, 0.1667, 0.2529], ["H", 0.8333, 0.5, 0.2529], ["H", 0.0, 0.8333, 0.2529], ["H", 0.0, 0.3333, 0.2529], ["Mg", 0.3147, 0.7077, 0.881], ["O", 0.9912, 0.2438, 0.8543], ["O", 0.5862, 0.8656, 0.7371], ["Mg", 0.4949, 0.8383, 0.9479], ["O", 0.9051, 0.6105, 0.7417], ["O", 0.6059, 0.1433, 0.6815], ["Y", 0.5228, 0.2061, 0.7762], ["O", 0.4979, 0.994, 0.6238], ["O", 0.2354, 0.7849, 0.6895], ["Mg", 0.9307, 0.8123, 0.8293], ["O", 0.6012, 0.524, 0.9065], ["O", 0.3396, 0.892, 0.8669], ["Mg", 0.7391, 0.9273, 0.816], ["Mg", 0.0322, 0.2846, 0.8125], ["Mg", 0.2538, 0.133, 0.7312], ["Mg", 0.7537, 0.6911, 0.8854], ["O", 0.4515, 0.392, 0.8461], ["N", 0.8303, 0.6637, 0.6274], ["N", 0.285, 0.1146, 0.6876], ["Mg", 0.4855, 0.9772, 0.8308], ["Mg", 0.986, 0.5672, 0.8767], ["Y", 0.0928, 0.8103, 0.7232], ["Mg", 0.1885, 0.5001, 0.6441], ["O", 0.7863, 0.846, 0.9132], ["O", 0.9995, 0.9944, 0.9632], ["O", 0.6709, 0.345, 0.9652], ["Y", 0.6594, 0.002, 0.6543], ["O", 0.2636, 0.3495, 0.9005], ["O", 0.1709, 0.8383, 0.6248], ["O", 0.8254, 0.6772, 0.9651], ["O", 0.4696, 0.7542, 0.9092], ["O", 0.3353, 0.161, 0.6243], ["N", 0.0127, 0.4976, 0.6276], ["Mg", 0.1702, 0.4104, 0.8715], ["O", 0.1018, 0.0112, 0.839], ["O", 0.1728, 0.331, 0.6223], ["N", 0.5557, 0.9117, 0.7976], ["Y", 0.167, 0.1735, 0.9334], ["O", 0.8901, 0.6327, 0.9009], ["Mg", 0.4968, 0.6624, 0.6461], ["Y", 0.0368, 0.0406, 0.7766], ["N", 0.7708, 0.8308, 0.8528], ["Y", 0.9931, 0.3682, 0.9355], ["N", 0.509, 0.0141, 0.9618], ["N", 0.9351, 0.8015, 0.6886], ["O", 0.1939, 0.9696, 0.7569], ["O", 0.8761, 0.1107, 0.7913], ["Mg", 0.5098, 0.3465, 0.9471], ["O", 0.5439, 0.4274, 0.6816], ["Mg", 0.4908, 0.0816, 0.882], ["Mg", 0.2931, 0.1961, 0.8274], ["Mg", 0.8476, 0.8439, 0.646], ["N", 0.0288, 0.0895, 0.7299], ["Y", 0.9658, 0.0332, 0.8757], ["N", 0.4403, 0.3133, 0.7432], ["O", 0.9639, 0.149, 0.9141], ["Y", 0.0059, 0.6709, 0.6544], ["Mg", 0.6392, 0.8683, 0.884], ["O", 0.3323, 0.6751, 0.9652], ["O", 0.3433, 0.665, 0.6236], ["N", 0.1654, 0.3449, 0.9605], ["Mg", 0.355, 0.4093, 0.7716], ["Mg", 0.6623, 0.4831, 0.6459], ["O", 0.332, 0.1772, 0.9651], ["Y", 0.3916, 0.7208, 0.7065], ["Mg", 0.6921, 0.0388, 0.7655], ["O", 0.335, 0.5347, 0.7384], ["Y", 0.718, 0.6117, 0.7717], ["Mg", 0.6703, 0.6759, 0.9425], ["Mg", 0.4927, 0.7418, 0.772], ["Mg", 0.6019, 0.3453, 0.8337], ["Mg", 0.9943, 0.1661, 0.6413], ["O", 0.1835, 0.8605, 0.9632], ["O", 0.9676, 0.3796, 0.7214], ["O", 0.1258, 0.5334, 0.8986], ["O", 0.1992, 0.2617, 0.7965], ["O", 0.8576, 0.0112, 0.671], ["N", 0.4986, 0.5139, 0.9626], ["Y", 0.3343, 0.9919, 0.655], ["Mg", 0.355, 0.0324, 0.9436], ["O", 0.6674, 0.8412, 0.9647], ["O", 0.8292, 0.1739, 0.6243], ["O", 0.1123, 0.9691, 0.9014], ["O", 0.0012, 0.0052, 0.6235], ["O", 0.6593, 0.3288, 0.6231], ["Y", 0.3456, 0.5287, 0.9342], ["Mg", 0.4596, 0.5691, 0.8315], ["Y", 0.8911, 0.418, 0.7624], ["O", 0.6675, 0.8307, 0.6241], ["O", 0.6946, 0.2113, 0.7464], ["O", 0.6419, 0.0413, 0.8664], ["Mg", 0.0584, 0.0446, 0.687], ["N", 0.7205, 0.4242, 0.7937], ["Mg", 0.6675, 0.1888, 0.9437], ["O", 0.8608, 0.8231, 0.7912], ["Mg", 0.7889, 0.5879, 0.7045], ["O", 0.793, 0.2923, 0.9107], ["O", 0.819, 0.4565, 0.6778], ["O", 0.3296, 0.5301, 0.6767], ["Mg", 0.7158, 0.4192, 0.9026], ["O", 0.9967, 0.5251, 0.9644], ["O", 0.5108, 0.5845, 0.7901], ["Mg", 0.1752, 0.9146, 0.8646], ["Mg", 0.1839, 0.6427, 0.8213], ["Y", 0.1296, 0.3318, 0.7166], ["O", 0.0332, 0.6927, 0.8399], ["Y", 0.3281, 0.313, 0.6564], ["Mg", 0.8844, 0.497, 0.8223], ["Y", 0.7726, 0.8761, 0.7116], ["N", 0.2942, 0.5849, 0.846], ["O", 0.7891, 0.4053, 0.8584], ["O", 0.1134, 0.2509, 0.6744], ["Mg", 0.8372, 0.003, 0.9438], ["Mg", 0.8123, 0.233, 0.8717], ["Mg", 0.7756, 0.2804, 0.7053], ["Y", 0.9979, 0.7903, 0.9353], ["Mg", 0.4986, 0.2398, 0.7008], ["O", 0.8285, 0.1697, 0.9639], ["Mg", 0.4378, 0.3565, 0.8874], ["Mg", 0.4813, 0.4882, 0.7167], ["N", 0.4516, 0.1445, 0.822], ["Mg", 0.8228, 0.3454, 0.6431], ["O", 0.0292, 0.4679, 0.8011], ["O", 0.6701, 0.6483, 0.7269], ["O", 0.5763, 0.8001, 0.679], ["O", 0.4989, 0.4978, 0.6249], ["N", 0.4771, 0.2106, 0.9111]]}, "structure_after_r2scan": {"lattice_angstrom": [[9.228, 5.328, 0.0], [-9.228, 5.328, 0.0], [0.0, 0.0, 46.556]], "sites_fractional": [["Si", 0.002, 0.4972, 0.5909], ["Si", 0.1657, 0.8308, 0.5888], ["Si", 0.0022, 0.9979, 0.5883], ["Si", 0.1685, 0.3311, 0.587], ["Si", 0.3347, 0.6665, 0.5886], ["Si", 0.3338, 0.1632, 0.5885], ["Si", 0.4991, 0.4977, 0.5883], ["Si", 0.6668, 0.8299, 0.5882], ["Si", 0.4994, 0.9967, 0.5883], ["Si", 0.6647, 0.3312, 0.5883], ["Si", 0.8328, 0.6626, 0.5907], ["Si", 0.8317, 0.1658, 0.5878], ["C", 0.167, 0.6649, 0.5758], ["C", 0.3332, 0.9971, 0.5753], ["C", 0.1681, 0.1642, 0.5748], ["C", 0.334, 0.4994, 0.5748], ["C", 0.5013, 0.8319, 0.5751], ["C", 0.4987, 0.3315, 0.5751], ["C", 0.6666, 0.6638, 0.5755], ["C", 0.8335, 0.9988, 0.5756], ["C", 0.6653, 0.1645, 0.5752], ["C", 0.8344, 0.4974, 0.5759], ["C", 0.9993, 0.8304, 0.5756], ["C", 0.0001, 0.3308, 0.5752], ["Si", 0.1662, 0.6661, 0.535], ["Si", 0.3331, 0.9993, 0.5346], ["Si", 0.1669, 0.166, 0.5344], ["Si", 0.3337, 0.5001, 0.5344], ["Si", 0.5, 0.8329, 0.5345], ["Si", 0.4997, 0.3332, 0.5345], ["Si", 0.6668, 0.6659, 0.5348], ["Si", 0.8333, 0.9998, 0.5346], ["Si", 0.6665, 0.1664, 0.5345], ["Si", 0.834, 0.5, 0.5352], ["Si", 0.9996, 0.8323, 0.5349], ["Si", 0.9996, 0.3331, 0.5346], ["C", 0.1667, 0.5, 0.5211], ["C", 0.3333, 0.8333, 0.5211], ["C", 0.1667, 1.0, 0.5211], ["C", 0.3333, 0.3333, 0.5211], ["C", 0.5, 0.6667, 0.5211], ["C", 0.5, 0.1667, 0.5211], ["C", 0.6667, 0.5, 0.5211], ["C", 0.8333, 0.8333, 0.5211], ["C", 0.6667, 1.0, 0.5211], ["C", 0.8333, 0.3333, 0.5211], ["C", 0.0, 0.6667, 0.5211], ["C", 0.0, 0.1667, 0.5211], ["Si", 0.1667, 0.5, 0.4805], ["Si", 0.3333, 0.8333, 0.4805], ["Si", 0.1667, 1.0, 0.4805], ["Si", 0.3333, 0.3333, 0.4805], ["Si", 0.5, 0.6667, 0.4805], ["Si", 0.5, 0.1667, 0.4805], ["Si", 0.6667, 0.5, 0.4805], ["Si", 0.8333, 0.8333, 0.4805], ["Si", 0.6667, 1.0, 0.4805], ["Si", 0.8333, 0.3333, 0.4805], ["Si", 0.0, 0.6667, 0.4805], ["Si", 0.0, 0.1667, 0.4805], ["C", 0.1667, 0.6667, 0.4669], ["C", 0.3333, 0.0, 0.4669], ["C", 0.1667, 0.1667, 0.4669], ["C", 0.3333, 0.5, 0.4669], ["C", 0.5, 0.8333, 0.4669], ["C", 0.5, 0.3333, 0.4669], ["C", 0.6667, 0.6667, 0.4669], ["C", 0.8333, 0.0, 0.4669], ["C", 0.6667, 0.1667, 0.4669], ["C", 0.8333, 0.5, 0.4669], ["C", 0.0, 0.8333, 0.4669], ["C", 0.0, 0.3333, 0.4669], ["Si", 0.1667, 0.6667, 0.4264], ["Si", 0.3333, 0.0, 0.4264], ["Si", 0.1667, 0.1667, 0.4264], ["Si", 0.3333, 0.5, 0.4264], ["Si", 0.5, 0.8333, 0.4264], ["Si", 0.5, 0.3333, 0.4264], ["Si", 0.6667, 0.6667, 0.4264], ["Si", 0.8333, 0.0, 0.4264], ["Si", 0.6667, 0.1667, 0.4264], ["Si", 0.8333, 0.5, 0.4264], ["Si", 0.0, 0.8333, 0.4264], ["Si", 0.0, 0.3333, 0.4264], ["C", 1.0, 0.5, 0.413], ["C", 0.1667, 0.8333, 0.413], ["C", 0.0, 0.0, 0.413], ["C", 0.1667, 0.3333, 0.413], ["C", 0.3333, 0.6667, 0.413], ["C", 0.3333, 0.1667, 0.413], ["C", 0.5, 0.5, 0.413], ["C", 0.6667, 0.8333, 0.413], ["C", 0.5, 1.0, 0.413], ["C", 0.6667, 0.3333, 0.413], ["C", 0.8333, 0.6667, 0.413], ["C", 0.8333, 0.1667, 0.413], ["Si", 1.0, 0.5, 0.3723], ["Si", 0.1667, 0.8333, 0.3723], ["Si", 0.0, 0.0, 0.3723], ["Si", 0.1667, 0.3333, 0.3723], ["Si", 0.3333, 0.6667, 0.3723], ["Si", 0.3333, 0.1667, 0.3723], ["Si", 0.5, 0.5, 0.3723], ["Si", 0.6667, 0.8333, 0.3723], ["Si", 0.5, 1.0, 0.3723], ["Si", 0.6667, 0.3333, 0.3723], ["Si", 0.8333, 0.6667, 0.3723], ["Si", 0.8333, 0.1667, 0.3723], ["C", 0.1667, 0.6667, 0.3588], ["C", 0.3333, 0.0, 0.3588], ["C", 0.1667, 0.1667, 0.3588], ["C", 0.3333, 0.5, 0.3588], ["C", 0.5, 0.8333, 0.3588], ["C", 0.5, 0.3333, 0.3588], ["C", 0.6667, 0.6667, 0.3588], ["C", 0.8333, 0.0, 0.3588], ["C", 0.6667, 0.1667, 0.3588], ["C", 0.8333, 0.5, 0.3588], ["C", 0.0, 0.8333, 0.3588], ["C", 0.0, 0.3333, 0.3588], ["H", 0.1667, 0.6667, 0.3358], ["H", 0.3333, 0.0, 0.3358], ["H", 0.1667, 0.1667, 0.3358], ["H", 0.3333, 0.5, 0.3358], ["H", 0.5, 0.8333, 0.3358], ["H", 0.5, 0.3333, 0.3358], ["H", 0.6667, 0.6667, 0.3358], ["H", 0.8333, 0.0, 0.3358], ["H", 0.6667, 0.1667, 0.3358], ["H", 0.8333, 0.5, 0.3358], ["H", 0.0, 0.8333, 0.3358], ["H", 0.0, 0.3333, 0.3358], ["Si", 0.9981, 0.5053, 0.9992], ["Si", 0.1704, 0.8372, 0.9999], ["Si", 0.0009, 0.9985, 0.0001], ["Si", 0.1647, 0.3369, 0.9978], ["Si", 0.3303, 0.6664, 0.0006], ["Si", 0.3339, 0.1702, 0.0009], ["Si", 0.4965, 0.5019, 0.9985], ["Si", 0.6662, 0.834, 0.0011], ["Si", 0.5005, 0.0017, 0.9986], ["Si", 0.6673, 0.3379, 0.0005], ["Si", 0.8299, 0.6666, 0.0011], ["Si", 0.8348, 0.1682, 0.0008], ["C", 0.1658, 0.6692, 0.0133], ["C", 0.335, 0.0032, 0.0134], ["C", 0.1654, 0.1685, 0.0127], ["C", 0.3308, 0.5002, 0.0133], ["C", 0.4994, 0.8347, 0.0134], ["C", 0.4999, 0.3365, 0.0134], ["C", 0.6643, 0.6674, 0.0138], ["C", 0.8347, 0.0008, 0.0134], ["C", 0.6673, 0.1688, 0.0131], ["C", 0.8324, 0.5023, 0.0139], ["C", 0.0008, 0.8331, 0.0133], ["C", 0.9994, 0.3369, 0.0128], ["Si", 0.1662, 0.6669, 0.0539], ["Si", 0.3338, 0.0004, 0.0539], ["Si", 0.1663, 0.1673, 0.0537], ["Si", 0.3327, 0.4995, 0.0537], ["Si", 0.4998, 0.8335, 0.0539], ["Si", 0.4999, 0.3342, 0.0539], ["Si", 0.6655, 0.6662, 0.0541], ["Si", 0.8338, 0.0001, 0.0541], ["Si", 0.6665, 0.1669, 0.0538], ["Si", 0.8332, 0.5001, 0.0542], ["Si", 0.0004, 0.8332, 0.054], ["Si", 0.0003, 0.3344, 0.0536], ["C", 0.1667, 0.5, 0.0675], ["C", 0.3333, 0.8333, 0.0675], ["C", 0.1667, 1.0, 0.0675], ["C", 0.3333, 0.3333, 0.0675], ["C", 0.5, 0.6667, 0.0675], ["C", 0.5, 0.1667, 0.0675], ["C", 0.6667, 0.5, 0.0675], ["C", 0.8333, 0.8333, 0.0675], ["C", 0.6667, 1.0, 0.0675], ["C", 0.8333, 0.3333, 0.0675], ["C", 0.0, 0.6667, 0.0675], ["C", 0.0, 0.1667, 0.0675], ["Si", 0.1667, 0.5, 0.1082], ["Si", 0.3333, 0.8333, 0.1082], ["Si", 0.1667, 1.0, 0.1082], ["Si", 0.3333, 0.3333, 0.1082], ["Si", 0.5, 0.6667, 0.1082], ["Si", 0.5, 0.1667, 0.1082], ["Si", 0.6667, 0.5, 0.1082], ["Si", 0.8333, 0.8333, 0.1082], ["Si", 0.6667, 1.0, 0.1082], ["Si", 0.8333, 0.3333, 0.1082], ["Si", 0.0, 0.6667, 0.1082], ["Si", 0.0, 0.1667, 0.1082], ["C", 0.1667, 0.6667, 0.1217], ["C", 0.3333, 0.0, 0.1217], ["C", 0.1667, 0.1667, 0.1217], ["C", 0.3333, 0.5, 0.1217], ["C", 0.5, 0.8333, 0.1217], ["C", 0.5, 0.3333, 0.1217], ["C", 0.6667, 0.6667, 0.1217], ["C", 0.8333, 0.0, 0.1217], ["C", 0.6667, 0.1667, 0.1217], ["C", 0.8333, 0.5, 0.1217], ["C", 0.0, 0.8333, 0.1217], ["C", 0.0, 0.3333, 0.1217], ["Si", 0.1667, 0.6667, 0.1623], ["Si", 0.3333, 0.0, 0.1623], ["Si", 0.1667, 0.1667, 0.1623], ["Si", 0.3333, 0.5, 0.1623], ["Si", 0.5, 0.8333, 0.1623], ["Si", 0.5, 0.3333, 0.1623], ["Si", 0.6667, 0.6667, 0.1623], ["Si", 0.8333, 0.0, 0.1623], ["Si", 0.6667, 0.1667, 0.1623], ["Si", 0.8333, 0.5, 0.1623], ["Si", 0.0, 0.8333, 0.1623], ["Si", 0.0, 0.3333, 0.1623], ["C", 1.0, 0.5, 0.1757], ["C", 0.1667, 0.8333, 0.1757], ["C", 0.0, 0.0, 0.1757], ["C", 0.1667, 0.3333, 0.1757], ["C", 0.3333, 0.6667, 0.1757], ["C", 0.3333, 0.1667, 0.1757], ["C", 0.5, 0.5, 0.1757], ["C", 0.6667, 0.8333, 0.1757], ["C", 0.5, 1.0, 0.1757], ["C", 0.6667, 0.3333, 0.1757], ["C", 0.8333, 0.6667, 0.1757], ["C", 0.8333, 0.1667, 0.1757], ["Si", 1.0, 0.5, 0.2163], ["Si", 0.1667, 0.8333, 0.2163], ["Si", 0.0, 0.0, 0.2163], ["Si", 0.1667, 0.3333, 0.2163], ["Si", 0.3333, 0.6667, 0.2163], ["Si", 0.3333, 0.1667, 0.2163], ["Si", 0.5, 0.5, 0.2163], ["Si", 0.6667, 0.8333, 0.2163], ["Si", 0.5, 1.0, 0.2163], ["Si", 0.6667, 0.3333, 0.2163], ["Si", 0.8333, 0.6667, 0.2163], ["Si", 0.8333, 0.1667, 0.2163], ["C", 0.1667, 0.6667, 0.2299], ["C", 0.3333, 0.0, 0.2299], ["C", 0.1667, 0.1667, 0.2299], ["C", 0.3333, 0.5, 0.2299], ["C", 0.5, 0.8333, 0.2299], ["C", 0.5, 0.3333, 0.2299], ["C", 0.6667, 0.6667, 0.2299], ["C", 0.8333, 0.0, 0.2299], ["C", 0.6667, 0.1667, 0.2299], ["C", 0.8333, 0.5, 0.2299], ["C", 0.0, 0.8333, 0.2299], ["C", 0.0, 0.3333, 0.2299], ["H", 0.1667, 0.6667, 0.2529], ["H", 0.3333, 0.0, 0.2529], ["H", 0.1667, 0.1667, 0.2529], ["H", 0.3333, 0.5, 0.2529], ["H", 0.5, 0.8333, 0.2529], ["H", 0.5, 0.3333, 0.2529], ["H", 0.6667, 0.6667, 0.2529], ["H", 0.8333, 0.0, 0.2529], ["H", 0.6667, 0.1667, 0.2529], ["H", 0.8333, 0.5, 0.2529], ["H", 0.0, 0.8333, 0.2529], ["H", 0.0, 0.3333, 0.2529], ["Mg", 0.3326, 0.7034, 0.8806], ["O", 0.0095, 0.2305, 0.8543], ["O", 0.5923, 0.8529, 0.7381], ["Mg", 0.4965, 0.8293, 0.9483], ["O", 0.9177, 0.6005, 0.7421], ["O", 0.6185, 0.1419, 0.6814], ["Y", 0.5356, 0.1928, 0.7736], ["O", 0.4995, 0.9921, 0.6238], ["O", 0.2401, 0.7778, 0.6896], ["Mg", 0.9801, 0.8078, 0.8321], ["O", 0.6139, 0.4941, 0.9064], ["O", 0.3677, 0.8953, 0.871], ["Mg", 0.7582, 0.8954, 0.8166], ["Mg", 0.0435, 0.2599, 0.8126], ["Mg", 0.2673, 0.124, 0.7294], ["Mg", 0.7682, 0.6704, 0.8862], ["O", 0.4639, 0.3717, 0.8453], ["N", 0.8308, 0.6616, 0.6274], ["N", 0.2937, 0.1138, 0.6862], ["Mg", 0.5032, 0.9664, 0.8324], ["Mg", 0.0136, 0.5703, 0.8752], ["Y", 0.0992, 0.8004, 0.7223], ["Mg", 0.1865, 0.4977, 0.6438], ["O", 0.793, 0.8237, 0.9143], ["O", 0.9983, 0.9883, 0.9642], ["O", 0.6671, 0.3385, 0.9651], ["Y", 0.6586, 0.9934, 0.654], ["O", 0.2745, 0.3399, 0.9018], ["O", 0.1668, 0.833, 0.6245], ["O", 0.8227, 0.6689, 0.9659], ["O", 0.483, 0.7429, 0.9099], ["O", 0.3346, 0.1575, 0.6239], ["N", 0.0078, 0.4912, 0.6278], ["Mg", 0.1832, 0.3976, 0.872], ["O", 0.1399, 0.0101, 0.846], ["O", 0.1715, 0.3287, 0.6225], ["N", 0.5697, 0.8792, 0.8008], ["Y", 0.1668, 0.1646, 0.935], ["O", 0.9062, 0.6145, 0.901], ["Mg", 0.4944, 0.6571, 0.6457], ["Y", 0.0519, 0.0264, 0.7754], ["N", 0.7977, 0.8119, 0.854], ["Y", 0.9876, 0.3543, 0.9357], ["N", 0.5035, 0.0032, 0.9618], ["N", 0.939, 0.7947, 0.6888], ["O", 0.2122, 0.9609, 0.755], ["O", 0.8881, 0.0837, 0.7925], ["Mg", 0.5132, 0.3412, 0.9439], ["O", 0.5474, 0.4296, 0.6809], ["Mg", 0.5399, 0.064, 0.891], ["Mg", 0.3099, 0.1777, 0.8262], ["Mg", 0.8476, 0.841, 0.6454], ["N", 0.0417, 0.082, 0.7298], ["Y", 0.9781, 0.0166, 0.8766], ["N", 0.4539, 0.3031, 0.7417], ["O", 0.9612, 0.1381, 0.9135], ["Y", 0.0051, 0.6658, 0.6537], ["Mg", 0.6543, 0.8427, 0.8838], ["O", 0.3315, 0.6703, 0.9655], ["O", 0.3421, 0.663, 0.6238], ["N", 0.1584, 0.3378, 0.9608], ["Mg", 0.3689, 0.392, 0.7712], ["Mg", 0.6613, 0.4838, 0.6449], ["O", 0.337, 0.1737, 0.965], ["Y", 0.3936, 0.7109, 0.7069], ["Mg", 0.7012, 0.0183, 0.7688], ["O", 0.3478, 0.5272, 0.7395], ["Y", 0.7412, 0.6032, 0.7736], ["Mg", 0.6686, 0.6679, 0.9436], ["Mg", 0.5036, 0.7196, 0.7718], ["Mg", 0.6131, 0.3226, 0.8327], ["Mg", 0.9937, 0.1625, 0.6413], ["O", 0.1807, 0.8518, 0.9642], ["O", 0.9804, 0.3709, 0.7208], ["O", 0.133, 0.5171, 0.8991], ["O", 0.2132, 0.242, 0.796], ["O", 0.8573, 0.0053, 0.6715], ["N", 0.4945, 0.5031, 0.9619], ["Y", 0.3331, 0.987, 0.6533], ["Mg", 0.3466, 0.0194, 0.944], ["O", 0.6689, 0.8362, 0.9651], ["O", 0.8272, 0.1681, 0.6246], ["O", 0.1134, 0.9619, 0.907], ["O", 0.0013, 0.0028, 0.6235], ["O", 0.6578, 0.3271, 0.6234], ["Y", 0.3378, 0.5196, 0.935], ["Mg", 0.4669, 0.5466, 0.8308], ["Y", 0.9054, 0.405, 0.7622], ["O", 0.6663, 0.8263, 0.624], ["O", 0.7146, 0.193, 0.7478], ["O", 0.668, 0.0201, 0.8676], ["Mg", 0.0631, 0.0367, 0.6865], ["N", 0.736, 0.4089, 0.7935], ["Mg", 0.6729, 0.1784, 0.9491], ["O", 0.8918, 0.8105, 0.7938], ["Mg", 0.7975, 0.5816, 0.7052], ["O", 0.7634, 0.2474, 0.9113], ["O", 0.8217, 0.4473, 0.6794], ["O", 0.3241, 0.5222, 0.6768], ["Mg", 0.7386, 0.4085, 0.9], ["O", 0.9925, 0.5136, 0.9642], ["O", 0.5253, 0.5637, 0.7901], ["Mg", 0.2655, 0.9998, 0.8785], ["Mg", 0.1969, 0.6174, 0.8206], ["Y", 0.1428, 0.3251, 0.7158], ["O", 0.0449, 0.6596, 0.8367], ["Y", 0.3289, 0.3094, 0.6554], ["Mg", 0.8976, 0.469, 0.8223], ["Y", 0.775, 0.8676, 0.7114], ["N", 0.3109, 0.5731, 0.8472], ["O", 0.8026, 0.3823, 0.8589], ["O", 0.1147, 0.2398, 0.6742], ["Mg", 0.8384, 0.9913, 0.9436], ["Mg", 0.8333, 0.2136, 0.8731], ["Mg", 0.7856, 0.2668, 0.706], ["Y", 0.9959, 0.7724, 0.9367], ["Mg", 0.51, 0.2414, 0.6977], ["O", 0.8331, 0.1612, 0.9649], ["Mg", 0.4425, 0.3393, 0.8864], ["Mg", 0.4968, 0.4847, 0.718], ["N", 0.4664, 0.1271, 0.8178], ["Mg", 0.8173, 0.337, 0.6438], ["O", 0.0438, 0.4412, 0.8001], ["O", 0.6841, 0.643, 0.7291], ["O", 0.5776, 0.7896, 0.6794], ["O", 0.4969, 0.4947, 0.6245], ["N", 0.4348, 0.164, 0.9073]]}, "definitions": "The barrier for holes is the channel's valence edge less the insulator's, and that for electrons is the insulator's conduction edge less the channel's. By our own rule, the glass's valence edge passes over one filled level for every 20 anions, which in oxides usually puts it 0.2 to 0.7 eV under the highest, and with nitrogen can put it further. Its conduction edge passes over up to as many empty levels that are spread over fewer than ten atoms.", "run_times": ["r²SCAN and HSE06 on the channel's crystal (8 atoms): 8 s on 16 vCPUs (Intel Xeon).", "melt, quench and vibrations of the glass with PET-MAD, 6 runs (123 atoms): 876 to 2,279 s each on 4 vCPUs (AMD EPYC, Intel Xeon).", "r²SCAN relaxation of the glass in the DFT code, 6 runs (123 atoms): 94 to 448 s each on 16 vCPUs (AMD EPYC, Intel Xeon).", "levels of the glass in the DFT code, once with HSE06 and twice with dielectric-dependent PBE0, 6 runs (123 atoms): 321 to 802 s each on 16 vCPUs (AMD EPYC, Intel Xeon).", "melt and quench of the insulator on the channel with PET-MAD, 10 runs (295 atoms): 813 to 1,459 s each on 16 vCPUs (AMD EPYC, Intel Xeon).", "r²SCAN relaxation of the stack in the DFT code, 10 runs (391 atoms): 237 to 589 s each on 16 vCPUs (AMD EPYC, Intel Xeon)."]}